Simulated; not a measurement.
{"formula": "RbY3F10", "space_group": "P6_3mc", "property": "refractive index and optical absorption", "method": {"name": "r²SCAN by independent particles, moved to HSE06's gap, without excitons, local fields, phonons or spin–orbit coupling", "program": "dft", "known_error": "In our tests on 54 crystals with direct gaps over 1.2 eV, it missed the refractive index measured below the gap by 3% on average, while Abbe numbers were about a quarter too high, and absorption near the edge was often only half the measured."}, "notes": ["The onsets rest on HSE06's gap, which is too narrow in such halides, and leave out excitons, which lower a real edge and so take back part of that error. In our tests on five, that gap lay from 1.5 eV under the measured edge of absorption to 0.3 above it.", "The remaining notes are on the crystal's structure and ground state.", "The gap of a halide in r²SCAN is typically 25 to 35% too narrow, by our tests."], "values": {"refractive_index_at_long_wavelengths": 1.52, "electronic_permittivity": 2.31, "refractive_index_at_589_nm": 1.53, "birefringence_at_long_wavelengths": 0.001, "birefringence_at_589_nm": 0.001, "abbe_number": 100, "onset_of_direct_absorption_at_1_per_μm_eV": 9.72, "onset_above_band_gap_eV": 0.23, "onset_of_direct_absorption_at_10_per_μm_eV": 10.09, "direct_absorption_at_589_nm_per_μm": 0, "efficiency_of_an_ideal_solar_cell_0.5_μm_thick_by_direct_absorption_percent": 0.0}, "structure": {"cell": {"a": 8.194, "c": 13.383}, "sites": [["Rb", "2a", 0, 0, 0], ["Rb", "2b", "1/3", "2/3", 0.2423], ["Y", "6c", 0.1742, 0.8258, 0.7486], ["Y", "6c", 0.4941, 0.5059, 0.9882], ["F", "2b", "1/3", "2/3", 0.0327], ["F", "2b", "1/3", "2/3", 0.6997], ["F", "6c", 0.1103, 0.8897, 0.2808], ["F", "6c", 0.184, 0.816, 0.9243], ["F", "6c", 0.2222, 0.7778, 0.451], ["F", "6c", 0.4801, 0.5199, 0.8135], ["F", "12d", 0.0036, 0.3384, 0.6185]], "relaxed_in": "r²SCAN", "starting_structure": "a measured one from the Crystallography Open Database"}, "ground_state": {"method": "r²SCAN", "program": "dft", "energy_above_hull_meV_per_atom": 0, "magnetic_order": "none"}, "notes_on_the_results": {"notes": ["Every transition is moved up by 1.47 eV, which makes the least direct gap 9.49 eV, as in HSE06. That is also its band gap.", "The transition across r²SCAN's least direct gap, at Γ, is forbidden or nearly so: its Kane energy 2|p|²/m is under 0.01 eV. The first transition at that point whose mean Kane energy is 1 eV or more lies 0.25 eV higher.", "The polarisations' onsets lie close together: their spread, from where one reaches 1 per μm to where all do, is 0.01 eV.", "Up to 16 eV, the mean ε₂, smoothed by 0.1 eV, has a peak of 4.6 at 13.2 eV."]}, "run_times": {"this_property": ["HSE06 single point with band energies (56 atoms, 18 k-points, bands at 3 k-points): 2.1 min on 32 vCPUs (Intel Xeon).", "r²SCAN single point with independent-particle optics (56 atoms, 48 k-points, 485 bands, k·p interpolation between the k-points): 2.4 min on 16 vCPUs (Intel Xeon).", "r²SCAN single point with independent-particle optics (56 atoms, 48 k-points, 1 k-point for the optics, 194 empty bands): 92 s on 16 vCPUs (Intel Xeon).", "Together these used 2.2 vCPU-hours."]}}